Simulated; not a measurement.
{"step": "COH* → OH* + C*", "face": "CoSi₂(110)", "about": "Part of a network of reactions for the thermal atomic layer deposition of CoSi2 on itself. The slab was cut from the crystal at rev-vdW-DF2's lattice (a = 5.349 Å), and is 7.6 Å thick, with its lowest 60% of atoms held and Co and Si outermost. In rev-vdW-DF2 its surface energy is 16% above that of the lowest face that was tried, (111), at chemical potentials midway between those of the film's equilibria with its two neighbouring solids. In rev-vdW-DF2's tests of this slab with Cl, CO and an adatom, a finer k-mesh than the energies' moved an energy of adsorption by up to 0.03 eV (1.8%), a wider cell (where the site was the same) by 0.02 eV (1.3%), and more held layers by 0.03 eV (1.8%), where the percentages are of those energies' mean size.", "method": "Plane-wave PAW DFT in our DFT code. rev-vdW-DF2 made the structures and vibrations, from starts that learned potentials proposed, and r²SCAN+rVV10, optB88-vdW and RPBE are single points on those structures. optB88-vdW is close kin to rev-vdW-DF2, so their agreement shows little, and RPBE has no dispersion, so it binds large fragments too weakly. A star marks what is adsorbed. Each fragment is alone in its cell on a clean face, where a film that grows is crowded and rough. Energies are electronic, with no zero-point energy unless they say so. The slab is Co30Si60, with its lowest 54 atoms held, in a cell of 1.21 nm² by 22.5 Å, with a dipole correction. Its k-mesh is 2×2 shifted for structures and 3×3 shifted for energies, which are extrapolated from a Gaussian smearing of 0.2 eV. Each energy had a search for lower electronic states. rev-vdW-DF2's also tested for a magnet, and the other methods have spin only where it found one. Wavenumbers are with the slab held still, so by the reduced mass the stretch of a bond to one of its atoms is too low, by up to about half where that atom is much the lighter. Reactants and products are each at their lowest found, and apart, from runs that aren't among those timed here. Atoms count as bonded within 1.22 times the sum of their covalent radii plus 0.1 Å, and hollows of different stacking aren't told apart.", "search": "The learned potential PET-MAD began 18 scans and 40 guesses with the bonds half made, and refined the lowest, which it also tried at 24 other places. Another learned potential climbed from 32 copies of the lowest tops. DFT tried 3 of the lowest paths, and a lower one may exist. Moves between sites and conformers are taken to be faster than the step. One calculator jumped between all these structures, which is the likely cause of any warning on its trajectory's energy.", "known_errors": ["Against 15 barriers of small molecules on Ru, Rh, Ir and NiAl, derived from measurements (three are those of functionals that match molecular beams, one of them RPBE), the mean absolute error was 0.41 eV (46% of the mean size) in rev-vdW-DF2, 0.50 (55%) in r²SCAN+rVV10, 0.35 (39%) in optB88-vdW and 0.16 (18%) in RPBE. On average rev-vdW-DF2 put the 7 from the gas 0.56 eV (77%) too low, the 5 splittings on the surface 0.29 eV (31%) too low and the 3 recombinations 0.28 eV (22%) too high. In rev-vdW-DF2, 29 differences between them of over 0.2 eV (0.87 on average) were 58% off, and 86% had the right sign. So rev-vdW-DF2 missed our pass mark (0.2 eV and 25%, with differences under 50% off and 85% right in sign). RPBE met it. Trends between faces are barely tested. No measured case had a halogen, a precursor or a large ligand, or was on Mo or a silicide.", "A random 162 steps were searched again on PET-MAD alone, about three times as hard and from another seed. In rev-vdW-DF2 its top was over 0.1 eV lower (about 14% of a typical barrier) in 24, and that much higher in 11. Only 10 of the lower ones were converged saddles that lead to the products, and those were at most 0.5 eV lower.", "As a test of the program alone, VASP made r²SCAN+rVV10 single points on the same structures for 1099 steps of smaller fragments without spin. Its barriers differed from our DFT code's by a mean 0.004 eV (0.6% of their mean size), and by at most 0.03."], "outcome": "The top is a saddle that was converged on DFT's forces, with a negative curvature along its mode. DFT relaxations from its two sides gave the structures before and after it. Those could stop at 0.05 eV/Å, so either may be a shelf and no true minimum.", "top_above_the_reactants_eV": {"rev-vdW-DF2": 1.1, "r²SCAN+rVV10": 1.29, "optB88-vdW": 1.0, "RPBE": 1.29, "range": "0.29 eV, 25% of their mean size (0.29 eV without RPBE)"}, "reaction_energy_eV": {"rev-vdW-DF2": -0.84, "r²SCAN+rVV10": -0.98, "optB88-vdW": -0.91, "RPBE": -0.68, "range": "0.30 eV, 35% of their mean size (0.14 eV without RPBE)", "signs": "agree"}, "rates": {"about": "By transition-state theory, at kT/h over the highest in free energy of the top and the two sides, with no tunnelling, diffusion or count of equivalent paths. Where two fragments meet, a constant is per site, and is to be multiplied by both coverages. The adsorbate's atoms vibrate harmonically on a rigid slab, with imaginary modes and those under 50 cm⁻¹ raised to that, which understates the entropy of what is loosely bound.", "°C": [200, 300, 400], "forward": {"rev-vdW-DF2_zero_point_change_to_the_top_eV": -0.05, "rev-vdW-DF2_prefactor_over_the_top_at_300_°C_per_s": "1.9e+12", "log10_rate_constant_per_s": {"rev-vdW-DF2": [1.1, 3.1, 4.5], "r²SCAN+rVV10": [-1.0, 1.4, 3.0], "optB88-vdW": [2.2, 4.0, 5.2], "RPBE": [-0.9, 1.4, 3.0], "range": [3.2, 2.6, 2.2], "range_without_RPBE": [3.2, 2.6, 2.2]}}, "backward": {"rev-vdW-DF2_zero_point_change_to_the_top_eV": -0.04, "rev-vdW-DF2_prefactor_over_the_top_at_300_°C_per_s": "5.4e+12", "log10_rate_constant_per_s": {"rev-vdW-DF2": [-7.6, -4.0, -1.5], "r²SCAN+rVV10": [-11.1, -7.0, -4.0], "optB88-vdW": [-7.2, -3.7, -1.3], "RPBE": [-7.9, -4.3, -1.7], "range": [3.9, 3.3, 2.7], "range_without_RPBE": [3.9, 3.3, 2.7]}}}, "in_rev-vdW-DF2": {"apart": {"COH*": "C to 2 Co and 2 Si", "C*": "C to 2 Co and 2 Si", "OH*": "O to 2 Si"}, "along_the_path": {"before": {"eV_against_the_top_on_the_structures_mesh": -0.95, "parting_C1–O2_Å": 1.31, "bonded": "C to 1 Co and 1 Si"}, "top": {"eV_against_the_top_on_the_structures_mesh": 0.0, "parting_C1–O2_Å": 1.8, "bonded": "C to 1 Co and 2 Si; O to 1 Si"}, "after": {"eV_against_the_top_on_the_structures_mesh": -1.42, "parting_C1–O2_Å": 3.79, "bonded": "C to 1 Co and 2 Si; O to 2 Si"}}, "at_the_top": {"bonds_to_the_slab_Å": {"C1–Co(s)": [1.76], "C1–Si(s)": [1.9, 2.41], "O2–Si(s)": [1.81]}, "own_bonds_Å": {"O2–H3": 1.0}, "bader_charge_e": -1.51, "bader_charges_e": {"C1": -0.88, "O2": -1.17, "H3": 0.53}, "work_function_eV": {"clean": 5.09, "with_it": 5.07}, "d_band_centre_of_the_bonded_atoms_when_clean_eV": -1.17, "largest_move_of_a_slab_atom_Å": 0.83, "wavenumbers_cm-1": "369i 193 275 288 467 727 805 907 3141", "structure_Å": "C1 0.00 0.00 0.43; O2 -0.66 -1.45 1.28; H3 -1.66 -1.48 1.25; Si(s) -0.34 -0.61 -1.87; Co(s) 1.55 -0.55 -0.20; Si(s) -1.31 1.36 0.22; Si(s) 0.18 -2.40 -0.01"}}, "notes_on_the_results": {"doubts": ["The top moves an atom of the slab by 0.83 Å, so it doesn't simply lie on the face as that was cut."]}, "run_times": ["a search for a fragment's poses with the learned potential PET-MAD (93 atoms): 402 s on 16 vCPUs (Intel Xeon).", "a search for a step's saddles with the learned potential PET-MAD (93 atoms): 1,820 s on 16 vCPUs (AMD EPYC).", "rev-vdW-DF2 search for a saddle and its ends in our DFT code, with the learned potential PET-MAD choosing the steps, 2 runs (93 atoms): 1,494 to 2,694 s each on 16 vCPUs (Intel Xeon).", "rev-vdW-DF2 relaxation of a slab in our DFT code (90 atoms): 25 s on 16 vCPUs (AMD EPYC).", "rev-vdW-DF2 single point on a slab in our DFT code, with a search for lower electronic states, 3 runs (90 to 93 atoms): 28 to 499 s each on 16 vCPUs (AMD EPYC, Intel Xeon).", "r²SCAN+rVV10 single point on a slab in our DFT code, with a search for lower electronic states, 2 runs (90 to 93 atoms): 129 to 234 s each on 16 vCPUs (AMD EPYC, Intel Xeon).", "optB88-vdW single point on a slab in our DFT code, with a search for lower electronic states, 2 runs (90 to 93 atoms): 46 to 69 s each on 16 vCPUs (Intel Xeon).", "RPBE single point on a slab in our DFT code, with a search for lower electronic states, 2 runs (90 to 93 atoms): 50 to 56 s each on 16 vCPUs (AMD EPYC, Intel Xeon).", "searches for saddles and their ends with a learned potential, and not DFT (93 atoms): 30 s on one shared H100.", "rev-vdW-DF2 force constants of an adsorbate by finite differences in our DFT code (93 atoms): 325 s on 16 vCPUs (Intel Xeon)."]}